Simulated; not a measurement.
{"formula": "NaHgAuS2", "space_group": "Pccm", "property": "electric field gradients and quadrupole couplings", "method": {"name": "r²SCAN+rVV10", "program": "dft", "known_error": "These runs use's own PAW data, which differ from the ground state's."}, "notes": ["The gradients are for atoms at rest. Vzz is the tensor's principal value of largest size. A coupling is the size of eQVzz/h, for the isotope's tabulated quadrupole moment Q (Stone, IAEA, INDC(NDS)-0833, 2021).", "Spin–orbit coupling is left out, which can move the gradients at and beside Hg and Au. In our tests it moved some heavy elements' by next to nothing, and Bi's in Bi₂Se₃ by over half.", "We haven't compared a gradient at Hg with measurement, so the known error doesn't cover it.", "The remaining notes are on the crystal's structure and ground state.", "The gap in r²SCAN+rVV10 is typically 20 to 30% too narrow, by our tests."], "caution": "Some of these results are doubtful; see the notes after them.", "structure": {"cell": {"a": 5.167, "b": 6.275, "c": 7.188}, "sites": [["Na", "2e", 0, 0, 0.25], ["Hg", "2h", 0.5, 0.5, 0.25], ["Au", "2d", 0.5, 0, 0], ["S", "4q", 0.2321, 0.2944, 0]], "relaxed_in": "r²SCAN+rVV10", "starting_structure": "a calculated one from the Alexandria database"}, "values": {"sites": {"Na": {"Vzz_1e21_V_per_m2": 0.28, "asymmetry": 0.84, "isotope": "23Na", "quadrupole_coupling_size_MHz": 0.709, "highest_NQR_line_MHz": 0.394}, "Hg": {"Vzz_1e21_V_per_m2": -12.8, "asymmetry": 0.51, "isotope": "201Hg", "quadrupole_coupling_size_MHz": 120, "highest_NQR_line_MHz": 62.4}, "Au": {"Vzz_1e21_V_per_m2": -61.3, "asymmetry": 0.06, "Vzz_axis": "towards a neighbouring S", "isotope": "197Au", "quadrupole_coupling_size_MHz": 811, "highest_NQR_line_MHz": 406}, "S": {"Vzz_1e21_V_per_m2": -3.34, "asymmetry": 0.76, "isotope": "33S", "quadrupole_coupling_size_MHz": 5.61, "highest_NQR_line_MHz": 3.06}}}, "ground_state": {"method": "r²SCAN+rVV10", "program": "dft", "energy_above_hull_meV_per_atom": 51, "magnetic_order": "none"}, "notes_on_the_results": {"notes": ["Among the atoms of Au, Vzz lies along 2 different directions.", "By Löwdin's projections in the DFT code, Au's d orbitals hold 9.68 electrons, and dxy + dx²−y² − (dxz + dyz)/2 − dz² is +0.26, with z along the axis of Vzz. These counts move charge from anions to cations, so they compare only between sites with like neighbours, and to about 0.03 electron. A positive imbalance makes Vzz more positive, but uneven p orbitals, which aren't counted, often outweigh it.", "The gradient at Au is less sure than the known error says. Those of linear gold(I) were 11 to 38% too small, and those of square-planar gold(III) up to 1.9 mm/s off, most of all where the measured one is near zero.", "Where the asymmetry is near 1, Vzz's sign and axis say little."]}, "run_times": {"this_property": ["r²SCAN+rVV10 single point with electric field gradients (10 atoms, 160 k-points): 26 s on 4 vCPUs (Intel Xeon).", "r²SCAN+rVV10 single point (10 atoms, 160 k-points): 22 s on 4 vCPUs (Intel Xeon).", "Together these used 3.2 vCPU-minutes."]}}